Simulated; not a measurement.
{"formula": "Ca3P2F", "space_group": "C2/c", "property": "electric field gradients and quadrupole couplings", "method": {"name": "r²SCAN", "program": "dft", "known_error": "In our tests on 74 crystals, 83 quadrupole couplings of various elements lay typically 10% from the measured ones, and within 25% four times in five, though small ones can be far off."}, "notes": ["The gradients are for atoms at rest. Vzz is the tensor's principal value of largest size. A coupling is the size of eQVzz/h, for the isotope's tabulated quadrupole moment Q (Stone, IAEA, INDC(NDS)-0833, 2021). A site's number counts its element's sites in the structure's order.", "The remaining notes are on the crystal's structure and ground state.", "The gap in r²SCAN is typically 20 to 30% too narrow, by our tests."], "caution": "Some of these results are doubtful; see the notes after them.", "structure": {"cell": {"a": 5.886, "b": 13.598, "c": 13.561, "beta": 100.15}, "sites": [["Ca", "4e", 0, 0.0003, 0.25], ["Ca", "4e", 0, 0.6169, 0.25], ["Ca", "8f", 0.1826, 0.3132, 0.3743], ["Ca", "8f", 0.2417, 0.0844, 0.0149], ["P", "8f", 0.1494, 0.1936, 0.8176], ["P", "8f", 0.2384, 0.107, 0.4253], ["F", "8f", 0.2079, 0.4973, 0.3371]], "relaxed_in": "r²SCAN", "starting_structure": "a calculated one from the Alexandria database"}, "values": {"sites": {"Ca1": {"Vzz_1e21_V_per_m2": -1.66, "asymmetry": 0.7, "Vzz_axis": "at 32° to its shortest bond (to F)", "isotope": "43Ca", "quadrupole_coupling_size_MHz": 1.64, "highest_NQR_line_MHz": 0.332}, "Ca2": {"Vzz_1e21_V_per_m2": -3.42, "asymmetry": 0.61, "Vzz_axis": "along b", "isotope": "43Ca", "quadrupole_coupling_size_MHz": 3.38, "highest_NQR_line_MHz": 0.694}, "Ca3": {"Vzz_1e21_V_per_m2": 1.92, "asymmetry": 0.76, "Vzz_axis": "at 86° to its shortest bond (to F)", "isotope": "43Ca", "quadrupole_coupling_size_MHz": 1.89, "highest_NQR_line_MHz": 0.381}, "Ca4": {"Vzz_1e21_V_per_m2": 1.31, "asymmetry": 0.67, "Vzz_axis": "at 86° to its shortest bond (to F)", "isotope": "43Ca", "quadrupole_coupling_size_MHz": 1.3, "highest_NQR_line_MHz": 0.265}, "P1": {"Vzz_1e21_V_per_m2": 13.2, "asymmetry": 0.11}, "P2": {"Vzz_1e21_V_per_m2": 1.48, "asymmetry": 0.98}, "F": {"Vzz_1e21_V_per_m2": 2.27, "asymmetry": 0.72}}}, "ground_state": {"method": "r²SCAN", "program": "dft", "energy_above_hull_meV_per_atom": 73, "magnetic_order": "none"}, "notes_on_the_results": {"notes": ["Where the asymmetry is near 1, Vzz's sign and axis say little."]}, "run_times": {"this_property": ["r²SCAN single point with electric field gradients (24 atoms, 80 k-points): 10 s on 16 vCPUs (AMD EPYC)."]}}